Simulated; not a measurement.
{"formula": "Ra2GeTe2Se2", "space_group": "P2_1/m", "property": "relaxed structure and formation energy", "method": {"name": "r²SCAN+rVV10", "program": "dft", "known_error": "On compounds with a large volume per atom in our tests, it missed measured formation enthalpies by 0.06 eV per atom and volumes by 1.7% on average."}, "notes": ["A learned potential took the relaxation's first steps, and DFT finished it. No distortion of lower symmetry was looked for, except any that an order of spins or orbitals brings, so the crystal may be unstable against one.", "The values with spin–orbit coupling rest on a further run, with no atom moved. All the others leave it out.", "The hull is built from a list of measured and predicted phases of these elements, in the same method. Most of those were relaxed by a learned potential and then loosely by DFT, which in a few left the potential's cell as it was.", "A label such as Ra1 counts that element's sites, in the structure's order.", "Our list of phases has no other structure of this formula, so none was compared.", "Nearly all the compounds of Ra from which the hull is built are copies of like elements' compounds, so a missing competing phase is likelier than usual.", "Radium has no stable isotope, so this crystal is radioactive.", "The gap in r²SCAN+rVV10 is typically 20 to 30% too narrow, by our tests.", "With spin–orbit coupling a gap in r²SCAN+rVV10 is usually too narrow, so it needn't be nearer the real one than the gap without."], "structure": {"cell": {"a": 7.489, "b": 7.329, "c": 9.635, "beta": 108.89}, "sites": [["Ra", "2e", 0.213, 0.25, 0.0503], ["Ra", "2e", 0.2416, 0.25, 0.562], ["Ge", "2e", 0.7939, 0.25, 0.2045], ["Te", "2e", 0.6068, 0.25, 0.3874], ["Te", "2e", 0.6276, 0.25, 0.9239], ["Se", "4f", 0.0005, 0.4971, 0.7399]], "relaxed_in": "r²SCAN+rVV10", "before_relaxation": {"source": "a guess, made by putting other elements into another crystal's structure, with its cell estimated from like compounds, by learned potentials and a fit to DFT's volumes", "space_group": "P2_1/m", "cell": {"a": 7.684, "b": 7.471, "c": 9.735, "beta": 108.46}, "sites": [["Ra", "2e", 0.216, 0.25, 0.0512], ["Ra", "2e", 0.2193, 0.25, 0.5559], ["Ge", "2e", 0.7946, 0.25, 0.2019], ["Te", "2e", 0.6223, 0.25, 0.3916], ["Te", "2e", 0.6347, 0.25, 0.9247], ["Se", "4f", 0.0018, 0.5023, 0.7449]]}}, "values": {"formation_energy_eV_per_atom": -1.406, "energy_above_hull_meV_per_atom": 0, "cohesive_energy_eV_per_atom": 3.95, "band_gap_eV": 1.24, "gap_is_direct": true, "least_direct_gap_eV": 1.24, "density_g_per_cm3": 6.22, "volume_Å3_per_atom": 35.74, "magnetic_order": "none", "formation_energy_with_spin_orbit_eV_per_atom": -1.401, "band_gap_with_spin_orbit_eV": 1.07, "least_direct_gap_with_spin_orbit_eV": 1.07, "dimensions_of_bonding": 3, "is_polar": false, "nearest_neighbours_Å": {"Ge–Se": 2.36, "Ge–Te": 2.58, "Ra–Se": 3.39}, "neighbours": {"Ra1": "4 Se (2 at 3.42 and 2 at 3.49 Å), 5 Te at 3.61 to 4.15 Å and 2 Ge at 3.88 and 4.12 Å", "Ra2": "4 Se (2 at 3.39 and 2 at 3.43 Å) and 4 Te (1 at 3.65, 1 at 3.74 and 2 at 3.82 Å) [1 more Te at 4.50 Å]", "Ge": "2 Se at 2.36 Å and 2 Te at 2.58 Å [GeSe₂Te₂ tetrahedron, angles 104 to 122°]", "Te1": "1 Ge at 2.58 Å and 4 Ra (1 at 3.61, 1 at 3.65 and 2 at 3.82 Å)", "Te2": "1 Ge at 2.58 Å and 5 Ra at 3.68 to 4.15 Å", "Se": "1 Ge at 2.36 Å and 4 Ra at 3.39 to 3.49 Å"}, "lowest_mixture_of_other_formulas": [{"formula": "Ra4Ge2Te5Se3", "space_group": "P1", "share_of_atoms": 0.8, "formation_energy_eV_per_atom": -1.348, "structure_is_by_analogy": true}, {"formula": "Ra2GeSe4", "space_group": "P2_1/m", "share_of_atoms": 0.2, "formation_energy_eV_per_atom": -1.557, "structure_is_by_analogy": true}], "energy_above_that_mixture_meV_per_atom": -16}, "notes_on_the_results": {"notes": ["Through its 5 Te and 4 Se, Ra1 shares faces with 4 Ra and 1 Ge, edges with 4 Ra and 3 Ge, and corners with 9 Ra. Through its 4 Te and 4 Se, Ra2 shares faces with 2 Ra, edges with 6 Ra and 3 Ge, and corners with 7 Ra and 2 Ge. Through its 2 Te and 2 Se, Ge shares a face with 1 Ra, edges with 6 Ra, and corners with 2 Ra.", "The formation energy is relative to bcc Ra, diamond Ge, trigonal Te and trigonal Se.", "The relaxed crystal is itself among the listed phases, one built by analogy with a form of Ba₂GeTe₂Se₂.", "No moments survive from a start with parallel spins.", "The band gap is direct, at Γ."]}, "run_times": {"relaxation_and_ground_state": ["The learned potential PET-MAD, first guess at the structure, which DFT may not use (14 atoms): 11 s on 4 vCPUs (AMD EPYC).", "r²SCAN+rVV10 single point (14 atoms, 3×3×3 k-mesh, spin-polarised): 33 s on 16 vCPUs (Intel Xeon).", "r²SCAN+rVV10 single point (14 atoms, 18 k-points): 44 s on 4 vCPUs (Intel Xeon).", "r²SCAN+rVV10 relaxation, 2 runs (14 atoms): 97 s (80 k-points, 3 steps) and 3.5 min (3×3×3 k-mesh, 13 steps) on 16 vCPUs (Intel Xeon).", "r²SCAN+rVV10 single point with band energies (14 atoms, 24 k-points, bands at 55 k-points): 33 s on 16 vCPUs (Intel Xeon).", "r²SCAN+rVV10 single point with band energies (14 atoms, 24 k-points, bands at 5 k-points): 67 s on 4 vCPUs (Intel Xeon).", "r²SCAN+rVV10+SOC single point with band energies, 2 runs (14 atoms, 18 k-points): 2.1 min (bands at 12 k-points) and 25 min (with a search for the band edges over many further k-points) on 16 vCPUs (Intel Xeon).", "Together these used 9.1 vCPU-hours."]}}